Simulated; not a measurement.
{"formula": "Hf2ZrIrAu2Ga3", "space_group": "Amm2", "property": "Mössbauer parameters", "of": {"nucleus": "193Ir"}, "method": {"name": "r²SCAN", "program": "dft", "known_error": "These runs use's own PAW data, which differ from the ground state's."}, "notes": ["Spin–orbit coupling is left out, which can move the gradients at and beside Hf, Ir and Au. In our tests it moved some heavy elements' by next to nothing, and Bi's in Bi₂Se₃ by over half."], "structure": {"cell": {"a": 4.018, "b": 11.807, "c": 6.767}, "sites": [["Hf", "4d", 0, 0.2014, 0], ["Zr", "2a", 0, 0, 0.3928], ["Ir", "2a", 0, 0, 0.8027], ["Au", "4e", 0.5, 0.1688, 0.2977], ["Ga", "2b", 0.5, 0, 0.0459], ["Ga", "4e", 0.5, 0.1216, 0.675]], "relaxed_in": "r²SCAN", "starting_structure": "a calculated one from the Open Quantum Materials Database"}, "values": {"sites": {"Ir": {"isomer_shift_mm_per_s": 1.0, "quadrupole_splitting_mm_per_s": -1.02, "Vzz_1e21_V_per_m2": -6.6, "asymmetry": 0.2, "Vzz_axis": "along a"}}}, "ground_state": {"method": "r²SCAN", "program": "dft", "energy_above_hull_meV_per_atom": 17, "magnetic_order": "none"}, "notes_on_the_results": {"notes": ["The parameters are for atoms at rest. Velocities are for the γ ray of 73 keV. The splitting has the sign of eQVzz, for the ground level's tabulated quadrupole moment Q of +751 mb (Stone, IAEA, INDC(NDS)-0833, 2021).", "By Löwdin's projections in the DFT code, Ir's d orbitals hold 8.01 electrons, and dxy + dx²−y² − (dxz + dyz)/2 − dz² is −0.02, with z along the axis of Vzz. These counts move charge from anions to cations, so they compare only between sites with like neighbours, and to about 0.03 electron. A positive imbalance makes Vzz more positive, but uneven p orbitals, which aren't counted, often outweigh it.", "The isomer shift is against Ir metal, from the density at the nucleus by a straight line that is fitted to the measured shifts of 7 sites. So few sites make the known error itself unsure, and five of them are complex ions, which we calculated in salts of our own choice."]}, "run_times": {"this_property": ["r²SCAN single point with electric field gradients (9 atoms, 2,496 k-points): 2.0 min on 16 vCPUs (Intel Xeon).", "r²SCAN single point with electric field gradients on a coarser k-mesh as a check (9 atoms, 1,152 k-points): 2.8 min on 4 vCPUs (Intel Xeon).", "r²SCAN single point (9 atoms, 540 k-points): 73 s on 4 vCPUs (AMD EPYC).", "Together these used 48 vCPU-minutes."]}}